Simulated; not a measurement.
{"formula": "SrIn4", "space_group": "Cmcm", "property": "relaxed structure and formation energy", "method": {"name": "r²SCAN", "program": "dft", "known_error": "On alloys and other crystals with few anions or none in our tests, it missed measured formation enthalpies by 0.05 eV per atom and volumes by 1.5% on average. Its competing phases and elements may have used any of our builds. Put on one zero, their energies agreed within 0.13 meV per atom in nine of ten, but about one magnetic run in fifty ended in another state."}, "notes": ["The hull is built from a list of measured and predicted phases of these elements, in the same method. Most of those were relaxed by a learned potential and then loosely by DFT, which in a few left the potential's cell as it was.", "The states at the Fermi level are averaged over about 0.1 eV.", "A label such as In1 counts that element's sites, in the structure's order.", "The formation energy is relative to fcc Sr (ferromagnetic in r²SCAN, unlike the real metal; the moments lower that metal by about 8 meV per Sr atom) and tetragonal In."], "values": {"formation_energy_eV_per_atom": -0.33, "energy_above_hull_meV_per_atom": 77, "cohesive_energy_eV_per_atom": 2.61, "band_gap_eV": 0.0, "states_at_fermi_level_per_eV_per_atom": 0.49, "unenhanced_sommerfeld_coefficient_mJ_per_K2_per_mol_of_atoms": 1.16, "density_g_per_cm3": 6.39, "volume_Å3_per_atom": 28.44, "magnetic_order": "none", "dimensions_of_bonding": 3, "is_polar": false, "nearest_neighbours_Å": {"In–In": 2.98, "Sr–In": 3.42}, "neighbours": {"Sr": "13 In at 3.42 to 3.81 Å", "In1": "6 In (2 at 3.23 and 4 at 3.31 Å) and 4 Sr at 3.51 Å", "In2": "8 In (4 at 3.19 and 4 at 3.31 Å) and 3 Sr (1 at 3.42 and 2 at 3.81 Å)", "In3": "6 In at 2.98 to 3.23 Å and 3 Sr (2 at 3.47 and 1 at 3.53 Å)"}, "lowest_mixture_of_other_formulas": [{"formula": "Sr3In11", "space_group": "Immm", "share_of_atoms": 0.8, "formation_energy_eV_per_atom": -0.42, "structure_is_from": "the Materials Project"}, {"formula": "SrIn6", "space_group": "P4/nbm", "share_of_atoms": 0.2, "formation_energy_eV_per_atom": -0.297, "structure_is_from": "Alexandria"}], "energy_above_that_mixture_meV_per_atom": 65}, "structure": {"cell": {"a": 4.509, "b": 16.634, "c": 7.584}, "sites": [["Sr", "4c", 0, 0.3851, 0.25], ["In", "4a", 0, 0, 0], ["In", "4c", 0, 0.5908, 0.25], ["In", "8f", 0, 0.1927, 0.0537]], "relaxed_in": "r²SCAN", "before_relaxation": {"source": "a calculated one from the Alexandria database", "space_group": "Cmcm", "cell": {"a": 4.76, "b": 16.527, "c": 7.36}, "sites": [["Sr", "4c", 0, 0.3901, 0.25], ["In", "4a", 0, 0, 0], ["In", "4c", 0, 0.5998, 0.25], ["In", "8f", 0, 0.1951, 0.0382]]}}, "notes_on_the_results": {"notes": ["DFT reaches this structure both by itself and after a learned potential has taken the relaxation's first steps. No distortion of lower symmetry was looked for, except any that an order of spins or orbitals brings, so the crystal may be unstable against one.", "The crystal lies 77 meV per atom above another structure of this formula, one from the Materials Project in space group I4/mmm. That structure has a formation energy of −0.407 eV per atom and 29.2 Å³ per atom, and is listed with 5 atoms in its primitive cell. On its own mesh of k-points, that structure's gap is zero in r²SCAN. The Materials Project or the COD lists a sample in that space group.", "No moments survive from a start with parallel spins."]}, "run_times": {"relaxation_and_ground_state": ["The learned potential PET-MAD, first guess at the structure, which DFT may not use (10 atoms): 22 s on 4 vCPUs (AMD EPYC).", "r²SCAN single point, 5 runs (10 atoms): from 7 s (45 k-points, spin-polarised) to 31 s (144 k-points, spin-polarised, light settings) on 4 vCPUs, summing to 90 s.", "r²SCAN relaxation, 3 runs (10 atoms): from 16 s (160 k-points, 5 steps) to 28 s (360 k-points, 5 steps) on 16 vCPUs (Intel Xeon), summing to 63 s.", "r²SCAN relaxation (10 atoms, 48 k-points, 5 steps): 32 s on 4 vCPUs (Intel Xeon).", "r²SCAN single point with band energies (10 atoms, 162 k-points, bands at 152 k-points): 11 s on 16 vCPUs (Intel Xeon).", "Together these used 29 vCPU-minutes."]}}